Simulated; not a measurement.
{"formula": "Sr2CaPuO6", "space_group": "P2_1/c", "property": "relaxed structure and formation energy", "method": {"name": "r²SCAN+U (U = 1 eV on Pu)", "program": "dft", "known_error": "On 18 oxides and halides of Np and Pu in our tests, each left out of the fit of its elements' energies, it missed measured formation enthalpies by 0.04 eV per atom on average, but, partly against estimated enthalpies, it put some halides 0.05 to 0.27 too low."}, "notes": ["A learned potential took the relaxation's first steps, and DFT finished it. No distortion of lower symmetry was looked for, except any that an order of spins or orbitals brings, so the crystal may be unstable against one.", "The values with spin–orbit coupling rest on a further run, with no atom moved and the spins started along c. All the others leave it out.", "The hull is built from a list of measured and predicted phases of these elements, in the same method. Most of those were relaxed by a learned potential and then loosely by DFT, which in a few left the potential's cell as it was.", "The energies of the metals with a U, and of O₂, F₂ and Cl₂, each have a shift that is fitted to measured formation enthalpies.", "The density takes Pu's mass number as 244.", "A label such as O1 counts that element's sites, in the structure's order.", "The formation energy is relative to fcc Sr (ferromagnetic in r²SCAN, unlike the real metal; the moments lower that metal by about 8 meV per Sr atom), fcc Ca, Pu's fitted energy and O₂'s fitted energy.", "Our list of phases has no other structure of this formula, so none was compared.", "The moments on plutonium are the spins alone, without the orbital moment, which opposes the spin and is usually as large or larger. The real moments on plutonium, and their order, may be quite different, or they may vanish.", "Plutonium has no stable isotope, so this crystal is radioactive.", "The formation energy isn't corrected for spin–orbit coupling.", "In our tests on NpO₂ and PuO₂, the gap in r²SCAN+U was 0.9 to 1.4 eV too narrow (against the measured gaps in McCleskey et al., J. Appl. Phys. 113, 013515, 2013).", "r²SCAN+U can choose the wrong magnetic order, or give one to a crystal that really has none."], "caution": "Some of these results are doubtful; see the notes after them.", "values": {"formation_energy_eV_per_atom": -3.13, "energy_above_hull_meV_per_atom": 0, "band_gap_eV": 1.29, "gap_is_direct": true, "least_direct_gap_eV": 1.29, "density_g_per_cm3": 6.14, "volume_Å3_per_atom": 15.02, "magnetic_order": "ferromagnetic", "kind_of_order_is_decided_in_this_method": false, "net_moment_μB_per_formula_unit": 2.0, "band_gap_with_spin_orbit_eV": 1.91, "dimensions_of_bonding": 3, "is_polar": false, "nearest_neighbours_Å": {"Pu–O": 2.05, "Ca–O": 2.32, "Sr–O": 2.49}, "neighbours": {"Sr": "8 O at 2.49 to 3.03 Å [2 more O at 3.52 to 3.63 Å]", "Ca": "6 O (4 at 2.32 and 2 at 2.33 Å) [CaO₆ octahedron, angles 86 to 94°]", "Pu": "6 O (2 at 2.05, 2 at 2.07 and 2 at 2.08 Å) [PuO₆ octahedron]", "O1": "1 Pu at 2.05 Å, 1 Ca at 2.32 Å and 3 Sr (1 at 2.53, 1 at 2.86 and 1 at 2.94 Å)", "O2": "1 Pu at 2.08 Å, 1 Ca at 2.33 Å and 3 Sr (1 at 2.53, 1 at 2.77 and 1 at 3.03 Å)", "O3": "1 Pu at 2.07 Å, 1 Ca at 2.32 Å and 2 Sr at 2.49 and 2.58 Å"}, "shortest_distances_of_other_pairs_Å": {"Sr–Ca": 3.44, "Sr–Pu": 3.46}, "lowest_mixture_of_other_formulas": [{"formula": "Sr2PuO5", "space_group": "P2_1/c", "share_of_atoms": 0.8, "formation_energy_eV_per_atom": -3.068, "structure_is_by_analogy": true}, {"formula": "CaO", "space_group": "Fm-3m", "share_of_atoms": 0.2, "formation_energy_eV_per_atom": -3.293, "structure_is_from": "the Materials Project"}], "energy_above_that_mixture_meV_per_atom": -17}, "structure": {"cell": {"a": 5.909, "b": 6.052, "c": 10.28, "beta": 125.22}, "sites": [["Sr", "4e", 0.2373, 0.0482, 0.7483], ["Ca", "2a", 0, 0, 0], ["Pu", "2d", 0.5, 0, 0.5], ["O", "4e", 0.1715, 0.1864, 0.4541], ["O", "4e", 0.2544, 0.7199, 0.442], ["O", "4e", 0.366, 0.0403, 0.2657]], "relaxed_in": "r²SCAN+U (U = 1 eV on Pu)", "before_relaxation": {"source": "a calculated one from the Alexandria database", "space_group": "P2_1/c", "cell": {"a": 5.945, "b": 6.107, "c": 10.35, "beta": 124.99}, "sites": [["Sr", "4e", 0.2353, 0.0476, 0.7476], ["Ca", "2a", 0, 0, 0], ["Pu", "2d", 0.5, 0, 0.5], ["O", "4e", 0.1725, 0.1885, 0.4528], ["O", "4e", 0.2531, 0.7215, 0.4401], ["O", "4e", 0.3672, 0.0414, 0.2665]]}}, "notes_on_the_results": {"notes": ["Another state ties with parallel spins, which are shown by convention.", "Through its 8 O, Sr shares faces with 1 Ca and 1 Pu, edges with 4 Sr, 2 Ca and 2 Pu, and corners with 6 Sr, 1 Ca and 1 Pu. Through its 6 O, Ca shares faces with 2 Sr, edges with 4 Sr, and corners with 2 Sr and 6 Pu. Through its 6 O, Pu shares faces with 2 Sr, edges with 4 Sr, and corners with 2 Sr and 6 Ca.", "The relaxed crystal is itself among the listed phases, one built by analogy with a form of Sr₂CaUO₆.", "The magnetic order is undecided, since the lowest states are too close to rank with confidence.", "The gap depends on the order: in r²SCAN+U and on the same k-points, another state, with opposed spins and no net moment, has a gap that is 0.10 eV wider.", "Occupations of the f shells' natural orbitals, out of 1 for each spin, with U = 1 eV on Pu: Pu, majority 0.99, 0.98, 0.49, 0.46, 0.34, 0.19 × 2 and minority 0.27 × 2, 0.26, 0.14 × 2, 0.09, 0.00. These 5f orbitals are found without spin–orbit coupling, which would mix them, so the real states are combinations of them.", "The electrons with a U may settle in several states, and this is the lowest that a search found in this cell.", "The band gap is direct, at the zone-boundary point k = (0.5, 0, −1). Both edges of the gap belong to the majority spin. Here k is in the reciprocal axes of the conventional cell.", "In a run with spin–orbit coupling, the spin density nearly cancels within each atom and over the cell, but it doesn't vanish. The magnetic orders were compared without the coupling, which can change which is lowest.", "A run with spin–orbit coupling can settle in several states, so it was started both afresh and from the saved density of a run without the coupling. A further start, from very small moments on Pu, ended 47 meV per Pu atom below the lower of those, which had a gap of 1.17 eV. So that further start gives the values with the coupling. In the state that is given, Pu's spin density nearly cancels within the atom, so its moment may exist only without the coupling. These starts can't rule out a still lower state. Each run that read the density was on the DFT code, and its time includes a repeat of the run that saved it."]}, "run_times": {"relaxation_and_ground_state": ["The learned potential PET-OMat, first guess at the structure, which DFT may not use (20 atoms): 7 s on 4 vCPUs (AMD EPYC).", "r²SCAN+U single point, 8 runs (20 atoms): from 17 s (36 k-points, light settings) to 2.1 min (36 k-points, spin-polarised) on 4 vCPUs (Intel Xeon), summing to 6.2 min.", "r²SCAN+U single point, 11 runs (spin-polarised): from 22 s (40 atoms, 16 k-points, light settings) to 1.8 min (40 atoms, 72 k-points) on 16 vCPUs, summing to 8.4 min.", "r²SCAN+U search for the lowest filling of the orbitals, 2 runs (20 atoms, 8 k-points, spin-polarised, light settings): 19 to 27 s each on 4 vCPUs (Intel Xeon).", "r²SCAN+U relaxation (20 atoms, 36 k-points, spin-polarised, 8 steps): 1.9 min on 16 vCPUs (Intel Xeon).", "r²SCAN+U single point with band energies, 4 runs (20 atoms, spin-polarised): from 16 s (24 k-points, bands at 15 k-points) to 68 s (144 k-points, bands at 96 k-points) on 16 vCPUs, summing to 2.7 min.", "r²SCAN+U+SOC single point with band energies, 3 runs (20 atoms, 24 k-points): from 2.1 min (bands at 15 k-points) to 13 min (with a search for the band edges over many further k-points) on 16 vCPUs (Intel Xeon), summing to 28 min.", "r²SCAN+U+SOC single point with band energies, 2 runs (20 atoms, 24 k-points, bands at 15 k-points): 11 to 15 min each on 4 vCPUs (Intel Xeon).", "Together these used 13 vCPU-hours."]}}